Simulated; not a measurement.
{"formula": "GaAs", "crystal": "GaAs", "space_group": "F-43m", "property": "how much a point defect lowers the lattice thermal conductivity", "of": {"defect": "P on Ga's site", "site": "4a (0, 0, 0)", "charge": 0, "unpaired_electrons": 0, "guest's_distance_from_that_site_in_r²SCAN_Å": 0.0, "masses_amu": {"P": 31.0, "Ga": 69.7}, "1e20_per_cm3_as_percent_of_the_atoms": 0.23}, "series": ["Defects on Ga's site in GaAs, at a charge of 0, as scatterers of heat", "P on Ga's site in GaAs, at each charge, as a scatterer of heat", "P on Ga's site in different crystals, at a charge of 0, as a scatterer of heat"], "method": {"programs": "VASP 6.6.1 for the forces, phono3py 4.13 for three-phonon scattering and the Boltzmann equation, FourPhonon 1.3 for four-phonon scattering, and our own scripts for the sum over the three lowest branches, isotope scattering (by Tamura's formula), relaxations, force constants and T-matrix", "steps": ["The defect's spin and starting structure were taken from a separate search of ours in VASP, among several structures. By that search's energies in r²SCAN, set against HSE06's band edges, this is its stable charge for Fermi levels from 0.9 to 1.36 eV above the valence-band top, in a gap of 1.36 eV.", "It was relaxed in r²SCAN in supercells of 64 and 216 sites, and from r²SCAN's structure in HSE06 and in PBEsol in 64, each at that method's own lattice constants. Since one k-point can distort a defect in the small supercell, r²SCAN relaxed it there with 4 symmetric ones, and the force that one alone then leaves was taken out of the other two methods' relaxations. Its distances and stretching constants are given for the large supercell in r²SCAN, and for the small one in the other two.", "In each of those, force constants were calculated for the guest and its first neighbours, and for any far-moved or spin-bearing atoms and their neighbours, by moves of ±0.02 Å, with symmetry used for equivalent atoms. In r²SCAN's small supercell that was done for the nearest 17 atoms, out to about the second neighbours, and every method takes the outer ones' part from there. HSE06 and PBEsol take the change from the small supercell to the large one from r²SCAN. Further out, to about 11 Å, the change in the force constants comes from the defect's strain and the pure crystal's third-order constants.", "Each phonon's rate of scattering is the T-matrix's, which holds to all orders for one defect in an endless crystal (after Mingo and others, 2010). It's averaged over the defect's orientations, multiplied by the concentration, and added to the phonon's other rates. A rate that is given for a frequency is a weighted mean over the phonons within about 12% of it, each scaled to it as the fourth power (or within about 20% and as the square, for the pure crystal's). So near a sharp resonance it can be far from the rate at that very frequency. Mass and bonds interfere, so their separate parts don't add up to the whole. A resonance here is a frequency at which one scattering channel's phase shift rises through an odd multiple of π/2, where that channel scatters as strongly as it can. It may be sharp or very broad, and is counted only if the shift goes on by at least 0.1π before it falls back. The shifts are found with the crystal's spectrum smoothed over about 0.2% of its highest frequency, so a resonance that needs a sharper feature of that spectrum, such as a flat band's edge, isn't counted. In 200 tests on coarser grids of frequencies and wavevectors, 96% gave the same result within 3%. In the others the lowest resonance moved by up to 60%, or was found on only one grid.", "The pure crystal was relaxed in each method, at 0 K and with no thermal expansion. HSE06's was relaxed in r²SCAN with the hybrid's change in the forces and stress added, as found in a supercell of 64 atoms.", "Its harmonic force constants come from moving each atom by ±0.02 Å, in r²SCAN in a supercell of 216 atoms. HSE06's and PBEsol's are those, plus the method's own difference from r²SCAN in 64 atoms. Each supercell has one k-point, away from Γ, and a cutoff of 420 eV. The host's Ga has its d shell in the PAW core. The dipoles' long-range part has VASP's Born charges in PBEsol, and the electronic permittivity in r²SCAN from our DFT code. It's multiplied by 1.01 in HSE06 and 0.88 in PBEsol, as fitted to their distant force constants.", "Its third- and fourth-order constants were fitted to the forces in small, randomly shaken supercells, in r²SCAN and in PBEsol. HSE06 has no fit of its own. It takes r²SCAN's, with the third order multiplied by 1.03, the ratio of the two methods' cubic forces in one shaken supercell.", "The conductivity is the lattice's alone, with three-phonon, four-phonon and natural isotope scattering, and is a mean over directions unless one is named. Relaxation times were summed over a mesh of 29,791 wavevectors, except in the three lowest branches, which our own script summed over 6,000 distinct ones that crowd towards Γ. There the three- and four-phonon rates are interpolated, with the three-phonon ones near Γ calculated on meshes two and four times as fine. For longer waves than were calculated, both are taken to fall as the square of the frequency. What the full solution of the Boltzmann equation adds to the relaxation times' result was taken from a mesh of 9,261 wavevectors, and the tunnelling between branches was added."], "known_error": "This method missed our pass mark against measurements at 300 K. For 11 impurities that give few free carriers, r²SCAN's added thermal resistivity is typically off by a factor of 1.6, either way, where the mark was 1.5. The worst three are off by 2.5 to 3, and the conductivity itself typically by 22%. Of 21 pairs of their samples that differ clearly, 15 are in the right order. A twelfth impurity gave no result. The change in the force constants is cut off beyond the nearest atoms, in every method alike. Against r²SCAN's own forces for a frozen sound wave, on ten dopants, that put the bonds' part of the scattering off by about 10% in the middle of the acoustic band, and by a typical factor of 1.5 (2.7 at worst) at the lowest frequencies tested, either way. Against published calculations of 12 defects, r²SCAN's added resistivity is within 40% for nine. For three shallow dopants it's about two to four times smaller than theirs, which we haven't explained."}, "results": {"r²SCAN": {"mean_conductivity_at_300_K_W_per_m_K": {"pure": 43.2, "1e17 per cm³": 42.8, "1e18 per cm³": 40.4, "1e19 per cm³": 31.3, "1e20 per cm³": 16.9, "1e21 per cm³": 5.5}, "defects_per_cm3_that_lower_it_by": {"a tenth": 1.8e+18, "half": 4.9e+19}, "with_1e20_defects_per_cm3": {"fall_at_300_K_percent": 61, "added_thermal_resistivity_at_300_K_m_K_per_kW": 36, "conductivity_at_300_K_with_part_of_the_scattering_W_per_m_K": {"the change of mass alone": 38.7, "the change of the bonds alone": 17.4}, "other_conductivities_W_per_m_K": {"at 200 K": {"pure": 70.5, "with_defects": 22.1}, "at 400 K": {"pure": 30.7, "with_defects": 13.7}, "at 600 K": {"pure": 19.0, "with_defects": 10.0}, "with boundaries that limit free paths to 20 nm, at 300 K": {"pure": 7.19, "with_defects": 5.11}, "with boundaries that limit free paths to 100 nm, at 300 K": {"pure": 16.6, "with_defects": 8.72}, "with boundaries that limit free paths to 1000 nm, at 300 K": {"pure": 31.2, "with_defects": 12.0}}, "below_which_half_of_the_heat_is_carried_by_relaxation_times_at_300_K": {"frequency_THz": {"pure": 1.8}, "free_path_nm": {"pure": 190}}, "mean_scattering_rates_of_phonons_at_300_K_per_ns": {"0.5 THz": {"by_their_mass_alone": 0.0033, "in_the_pure_crystal": 2.2}, "1 THz": {"by_their_mass_alone": 0.061, "in_the_pure_crystal": 4.8}, "1.5 THz": {"by_their_mass_alone": 0.41, "in_the_pure_crystal": 9.0}, "2 THz": {"by_their_mass_alone": 2.6, "in_the_pure_crystal": 30}, "3 THz": {"by_their_mass_alone": 18, "in_the_pure_crystal": 49}, "4 THz": {"by_their_mass_alone": 3.5, "in_the_pure_crystal": 85}}}, "lowest_resonance": {"frequency_THz": 1.5}, "the_guest's_neighbours": [{"to": "4 As", "distance_Å": 2.52, "stretching_constant_eV_per_Å2": 2.8}], "Ga's_neighbours_in_the_pure_crystal": [{"to": "4 As", "distance_Å": 2.46, "stretching_constant_eV_per_Å2": 5.9}], "principal_stiffnesses_against_moving_that_atom_alone_eV_per_Å2": {"P": [7.1, 7.1, 7.1], "Ga in the pure crystal": [9.6, 9.6, 9.6]}}, "HSE06": {"mean_conductivity_at_300_K_W_per_m_K": {"pure": 46.9, "1e17 per cm³": 46.4, "1e18 per cm³": 43.1, "1e19 per cm³": 32.5, "1e20 per cm³": 17.0, "1e21 per cm³": 5.33}, "defects_per_cm3_that_lower_it_by": {"a tenth": 1.3e+18, "half": 4e+19}, "with_1e20_defects_per_cm3": {"fall_at_300_K_percent": 64, "added_thermal_resistivity_at_300_K_m_K_per_kW": 37, "conductivity_at_300_K_with_part_of_the_scattering_W_per_m_K": {"the change of mass alone": 41.9, "the change of the bonds alone": 17.6}, "other_conductivities_W_per_m_K": {"at 200 K": {"pure": 76.5, "with_defects": 22.1}, "at 400 K": {"pure": 33.4, "with_defects": 14.0}, "at 600 K": {"pure": 20.8, "with_defects": 10.2}, "with boundaries that limit free paths to 20 nm, at 300 K": {"pure": 7.42, "with_defects": 5.22}, "with boundaries that limit free paths to 100 nm, at 300 K": {"pure": 17.3, "with_defects": 8.87}, "with boundaries that limit free paths to 1000 nm, at 300 K": {"pure": 33.3, "with_defects": 12.0}}, "below_which_half_of_the_heat_is_carried_by_relaxation_times_at_300_K": {"frequency_THz": {"pure": 1.8}, "free_path_nm": {"pure": 220}}, "mean_scattering_rates_of_phonons_at_300_K_per_ns": {"0.5 THz": {"by_their_mass_alone": 0.0032, "in_the_pure_crystal": 1.9}, "1 THz": {"by_their_mass_alone": 0.057, "in_the_pure_crystal": 4.4}, "1.5 THz": {"by_their_mass_alone": 0.37, "in_the_pure_crystal": 7.9}, "2 THz": {"by_their_mass_alone": 2.3, "in_the_pure_crystal": 27}, "3 THz": {"by_their_mass_alone": 18, "in_the_pure_crystal": 50}, "4 THz": {"by_their_mass_alone": 3.6, "in_the_pure_crystal": 70}}}, "lowest_resonance": {"frequency_THz": 1.4}, "the_guest's_neighbours": [{"to": "4 As", "distance_Å": 2.5, "stretching_constant_eV_per_Å2": 3.2}], "Ga's_neighbours_in_the_pure_crystal": [{"to": "4 As", "distance_Å": 2.45, "stretching_constant_eV_per_Å2": 6.1}], "principal_stiffnesses_against_moving_that_atom_alone_eV_per_Å2": {"P": [7.7, 7.7, 7.7], "Ga in the pure crystal": [10.0, 10.0, 10.0]}}, "PBEsol": {"mean_conductivity_at_300_K_W_per_m_K": {"pure": 36.9, "1e17 per cm³": 36.7, "1e18 per cm³": 35.1, "1e19 per cm³": 28.1, "1e20 per cm³": 16.2, "1e21 per cm³": 6.03}, "defects_per_cm3_that_lower_it_by": {"a tenth": 2.5e+18, "half": 6.5e+19}, "with_1e20_defects_per_cm3": {"fall_at_300_K_percent": 56, "added_thermal_resistivity_at_300_K_m_K_per_kW": 35, "conductivity_at_300_K_with_part_of_the_scattering_W_per_m_K": {"the change of mass alone": 33.9, "the change of the bonds alone": 16.6}, "other_conductivities_W_per_m_K": {"at 200 K": {"pure": 61.0, "with_defects": 21.9}, "at 400 K": {"pure": 26.2, "with_defects": 12.9}, "at 600 K": {"pure": 16.1, "with_defects": 9.22}, "with boundaries that limit free paths to 20 nm, at 300 K": {"pure": 6.14, "with_defects": 4.56}, "with boundaries that limit free paths to 100 nm, at 300 K": {"pure": 13.6, "with_defects": 7.73}, "with boundaries that limit free paths to 1000 nm, at 300 K": {"pure": 25.8, "with_defects": 11.0}}, "below_which_half_of_the_heat_is_carried_by_relaxation_times_at_300_K": {"frequency_THz": {"pure": 1.6}, "free_path_nm": {"pure": 250}}, "mean_scattering_rates_of_phonons_at_300_K_per_ns": {"0.5 THz": {"by_their_mass_alone": 0.0041, "in_the_pure_crystal": 1.9}, "1 THz": {"by_their_mass_alone": 0.078, "in_the_pure_crystal": 5.0}, "1.5 THz": {"by_their_mass_alone": 0.61, "in_the_pure_crystal": 11}, "2 THz": {"by_their_mass_alone": 4.0, "in_the_pure_crystal": 44}, "3 THz": {"by_their_mass_alone": 22, "in_the_pure_crystal": 70}, "4 THz": {"by_their_mass_alone": 3.2, "in_the_pure_crystal": 130}}}, "lowest_resonance": "none up to 4.3 THz, below which over 90% of the pure crystal's heat is carried", "the_guest's_neighbours": [{"to": "4 As", "distance_Å": 2.48, "stretching_constant_eV_per_Å2": 3.4}], "Ga's_neighbours_in_the_pure_crystal": [{"to": "4 As", "distance_Å": 2.46, "stretching_constant_eV_per_Å2": 5.9}], "principal_stiffnesses_against_moving_that_atom_alone_eV_per_Å2": {"P": [7.4, 7.4, 7.4], "Ga in the pure crystal": [9.3, 9.3, 9.3]}}}, "structure": {"host": {"cell_in_Å": {"r²SCAN": {"a": 5.672}, "HSE06": {"a": 5.667}, "PBEsol": {"a": 5.683}}, "sites_in_r²SCAN": [["Ga", "4a", 0.0, 0.0, 0.0], ["As", "4c", 0.25, 0.25, 0.25]], "starting_structure": "a measured one from the Crystallography Open Database"}, "the_guest's_place_in_r²SCAN_as_fractions_of_the_cell": [0.0, 0.0, 0.0], "nearby_atoms_in_r²SCAN_in_Å_from_the_guest_with_x_along_a_and_y_in_the_plane_of_a_and_b": [["P", 0.0, 0.0, 0.0], ["As", 1.46, 1.46, 1.46], ["As", -1.46, -1.46, 1.46], ["As", -1.46, 1.46, -1.46], ["As", 1.46, -1.46, -1.46], ["Ga", 2.85, 2.85, -0.01], ["Ga", -2.85, -2.85, -0.01], ["Ga", -2.85, -0.01, -2.85], ["Ga", 0.01, 2.85, -2.85], ["Ga", 2.85, -0.01, 2.85], ["Ga", 0.01, -2.85, 2.85], ["Ga", 2.85, -2.85, 0.01], ["Ga", -0.01, -2.85, -2.85], ["Ga", 2.85, 0.01, -2.85], ["Ga", -2.85, 2.85, 0.01], ["Ga", -2.85, 0.01, 2.85], ["Ga", -0.01, 2.85, 2.85]]}, "notes": {"on all the methods": ["These values are for this defect alone, spread at random, with no clusters or precipitates. The higher concentrations may be far more than the crystal can dissolve.", "Spin–orbit coupling is left out.", "In r²SCAN, the added resistivity at 1e20 per cm³ changes by 1.1% without the finest mesh of wavevectors, by relaxation times, and by 2.9% if the second neighbours' own force constants come from the strain alone.", "In the small supercell, one k-point leaves a force of up to 0.49 eV/Å in r²SCAN on the structure that was relaxed with several. So the defect feels its periodic images strongly there, and the other methods' differences from r²SCAN are less sure.", "The pure crystal's own force constants and scattering rates were calculated once beforehand, in 113 core-hours, which the runs below leave out."], "on r²SCAN": ["Left free, it lost some of the symmetry of r²SCAN's structure in the small supercell, but gained only 19 meV by that. The single k-point lacks that symmetry too and is the likely cause, so it was relaxed again with the symmetry held, and that is the structure used."], "on HSE06": ["Force constants that should be equal differ from their mean by up to 0.62 eV/Å², or 5.7% of a host atom's stiffness, so they are rough.", "Left free, it lost some of the symmetry of r²SCAN's structure in the small supercell, but gained only 2 meV by that. The single k-point lacks that symmetry too and is the likely cause, so it was relaxed again with the symmetry held, and that is the structure used."], "on PBEsol": ["Force constants that should be equal differ from their mean by up to 0.57 eV/Å², or 5.6% of a host atom's stiffness, so they are rough.", "Left free, it lost some of the symmetry of r²SCAN's structure in the small supercell, but gained only 2 meV by that. The single k-point lacks that symmetry too and is the likely cause, so it was relaxed again with the symmetry held, and that is the structure used."]}, "run_times": ["r²SCAN relaxation in VASP, 3 runs (64 to 216 atoms): 408 to 1,046 s each on 32 vCPUs (AMD EPYC, Intel Xeon).", "r²SCAN relaxation in VASP (64 atoms): 76 s on 16 vCPUs (AMD EPYC).", "r²SCAN force constants in VASP, 3 runs (64 atoms): 436 to 2,567 s each on 16 vCPUs (AMD EPYC).", "the change in the force constants, and the supercell's stability, 7 runs: 1 to 2 s each on 4 vCPUs (AMD EPYC, Intel Xeon).", "r²SCAN force constants in VASP, 2 runs (216 atoms): 1,538 to 1,725 s each on 32 vCPUs (AMD EPYC).", "the T-matrix, and the Boltzmann equation in phono3py, 3 runs: 294 to 390 s each on 16 vCPUs (AMD EPYC, Intel Xeon).", "the scattering's phase shifts, for any resonances, 3 runs: 78 to 81 s each on 16 vCPUs (Intel Xeon).", "HSE06 relaxation in VASP, 2 runs (64 atoms): 268 to 505 s each on 16 vCPUs (AMD EPYC).", "HSE06 force constants in VASP, 2 runs (64 atoms): 1,170 to 2,205 s each on 16 vCPUs (AMD EPYC, Intel Xeon).", "PBEsol relaxation in VASP, 2 runs (64 atoms): 79 to 101 s each on 16 vCPUs (AMD EPYC, Intel Xeon).", "PBEsol force constants in VASP, 2 runs (64 atoms): 186 to 241 s each on 16 vCPUs (AMD EPYC, Intel Xeon)."]}